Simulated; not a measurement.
{"step": "CH2CHCHCH* + O* → CH2CHCHC* + OH*", "face": "Rh(111)", "about": "Part of a network of reactions for the thermal atomic layer deposition of Rh on itself. The slab was cut from the crystal at rev-vdW-DF2's lattice (a = 3.811 Å), and is 6.6 Å thick, with its lowest 50% of atoms held. In rev-vdW-DF2's tests of this slab with Cl, CO and an adatom, a finer k-mesh than the energies' moved an energy of adsorption by up to 0.01 eV (0.6%), a wider cell (where the site was the same) by 0.04 eV (2.1%), and more held layers by 0.06 eV (3.0%), where the percentages are of those energies' mean size. The clean slab has no moment in rev-vdW-DF2, but r²SCAN+rVV10 has a magnetic state that is 3 meV an atom lower, which isn't used.", "method": "Plane-wave PAW DFT in our DFT code. rev-vdW-DF2 made the structures and vibrations, from starts that learned potentials proposed, and r²SCAN+rVV10, optB88-vdW and RPBE are single points on those structures. optB88-vdW is close kin to rev-vdW-DF2, so their agreement shows little, and RPBE has no dispersion, so it binds large fragments too weakly. A star marks what is adsorbed. Each fragment is alone in its cell on a clean face, where a film that grows is crowded and rough. Energies are electronic, with no zero-point energy unless they say so. The slab is Rh64, with its lowest 32 atoms held, in a cell of 1.01 nm² by 22.5 Å, with a dipole correction. Its k-mesh is 2×2 shifted for structures and 3×3 shifted for energies, which are extrapolated from a Gaussian smearing of 0.2 eV. Each energy had a search for lower electronic states. rev-vdW-DF2's also tested for a magnet, and the other methods have spin only where it found one. Wavenumbers are with the slab held still, so by the reduced mass the stretch of a bond to one of its atoms is too low, by up to about half where that atom is much the lighter. Reactants and products are each at their lowest found, and apart, from runs that aren't among those timed here. Atoms count as bonded within 1.22 times the sum of their covalent radii plus 0.1 Å, and hollows of different stacking aren't told apart.", "search": "The learned potential PET-MAD began 18 scans and 40 guesses with the bonds half made, and refined the lowest, which it also tried at 24 other places. Another learned potential climbed from 32 copies of the lowest tops. DFT tried 3 of the lowest paths, and a lower one may exist. Moves between sites and conformers are taken to be faster than the step. One calculator jumped between all these structures, which is the likely cause of any warning on its trajectory's energy.", "known_errors": ["Against 15 barriers of small molecules on Ru, Rh, Ir and NiAl, derived from measurements (three are those of functionals that match molecular beams, one of them RPBE), the mean absolute error was 0.41 eV (46% of the mean size) in rev-vdW-DF2, 0.50 (55%) in r²SCAN+rVV10, 0.35 (39%) in optB88-vdW and 0.16 (18%) in RPBE. On average rev-vdW-DF2 put the 7 from the gas 0.56 eV (77%) too low, the 5 splittings on the surface 0.29 eV (31%) too low and the 3 recombinations 0.28 eV (22%) too high. In rev-vdW-DF2, 29 differences between them of over 0.2 eV (0.87 on average) were 58% off, and 86% had the right sign. So rev-vdW-DF2 missed our pass mark (0.2 eV and 25%, with differences under 50% off and 85% right in sign). RPBE met it. Trends between faces are barely tested. No measured case had a halogen, a precursor or a large ligand, or was on Mo or a silicide.", "A random 162 steps were searched again on PET-MAD alone, about three times as hard and from another seed. In rev-vdW-DF2 its top was over 0.1 eV lower (about 14% of a typical barrier) in 24, and that much higher in 11. Only 10 of the lower ones were converged saddles that lead to the products, and those were at most 0.5 eV lower.", "As a test of the program alone, VASP made r²SCAN+rVV10 single points on the same structures for 1099 steps of smaller fragments without spin. Its barriers differed from our DFT code's by a mean 0.004 eV (0.6% of their mean size), and by at most 0.03."], "outcome": "The top is a saddle that was converged on DFT's forces, with a negative curvature along its mode. DFT relaxations from its two sides gave the structures before and after it. Those could stop at 0.05 eV/Å, so either may be a shelf and no true minimum.", "top_above_the_reactants_eV": {"rev-vdW-DF2": 1.29, "r²SCAN+rVV10": 1.32, "optB88-vdW": 1.37, "RPBE": 1.34, "range": "0.08 eV, 6% of their mean size (0.08 eV without RPBE)"}, "reaction_energy_eV": {"rev-vdW-DF2": 0.12, "r²SCAN+rVV10": 0.01, "optB88-vdW": 0.17, "RPBE": 0.17, "range": "0.16 eV, 136% of their mean size (0.16 eV without RPBE)", "signs": "too near zero to tell"}, "rates": {"about": "By transition-state theory, at kT/h over the highest in free energy of the top and the two sides, with no tunnelling, diffusion or count of equivalent paths. Where two fragments meet, a constant is per site, and is to be multiplied by both coverages. The adsorbate's atoms vibrate harmonically on a rigid slab, with imaginary modes and those under 50 cm⁻¹ raised to that, which understates the entropy of what is loosely bound.", "°C": [200, 300, 400], "forward": {"rev-vdW-DF2_zero_point_change_to_the_top_eV": -0.15, "rev-vdW-DF2_prefactor_over_the_top_at_300_°C_per_s": "1.7e+13", "log10_rate_constant_per_s": {"rev-vdW-DF2": [1.0, 3.2, 4.8], "r²SCAN+rVV10": [0.7, 2.9, 4.5], "optB88-vdW": [0.2, 2.5, 4.2], "RPBE": [0.5, 2.8, 4.4], "range": [0.8, 0.7, 0.6], "range_without_RPBE": [0.8, 0.7, 0.6]}}, "backward": {"rev-vdW-DF2_zero_point_change_to_the_top_eV": -0.15, "rev-vdW-DF2_prefactor_over_the_top_at_300_°C_per_s": "6.1e+12", "log10_rate_constant_per_s": {"rev-vdW-DF2": [1.8, 3.8, 5.1], "r²SCAN+rVV10": [0.4, 2.6, 4.1], "optB88-vdW": [1.5, 3.5, 4.9], "RPBE": [1.9, 3.8, 5.1], "range": [1.5, 1.2, 1.0], "range_without_RPBE": [1.4, 1.2, 1.0]}}}, "in_rev-vdW-DF2": {"apart": {"CH2CHCHCH*": "C to 2 Rh; C to 1 Rh (×3)", "O*": "O to 3 Rh", "CH2CHCHC*": "C to 3 Rh; C to 1 Rh (×3)", "OH*": "O to 3 Rh"}, "along_the_path": {"before": {"eV_against_the_top_on_the_structures_mesh": -1.13, "parting_C1–H2_Å": 1.1, "forming_H2–O10_Å": 2.33, "bonded": "C to 2 Rh; C to 1 Rh (×3); O to 3 Rh"}, "top": {"eV_against_the_top_on_the_structures_mesh": 0.0, "parting_C1–H2_Å": 1.43, "forming_H2–O10_Å": 1.27, "bonded": "C to 3 Rh; C to 1 Rh (×3); O to 3 Rh"}, "after": {"eV_against_the_top_on_the_structures_mesh": -1.05, "parting_C1–H2_Å": 2.87, "forming_H2–O10_Å": 0.98, "bonded": "C to 3 Rh; C to 1 Rh (×3); O to 2 Rh"}}, "at_the_top": {"bonds_to_the_slab_Å": {"C1–Rh(s)": [1.97, 2.16, 2.21], "C3–Rh(s)": [2.15], "C5–Rh(s)": [2.27], "C7–Rh(s)": [2.15], "O10–Rh(s)": [2.02, 2.15, 2.25]}, "own_bonds_Å": {"C1–C3": 1.43, "C3–C5": 1.47, "C5–C7": 1.42}, "bader_charge_e": -0.9, "bader_charges_e": {"C1": -0.44, "C3": -0.06, "C5": -0.06, "C7": -0.09, "O10": -0.86}, "work_function_eV": {"clean": 5.43, "with_it": 4.84}, "d_band_centre_of_the_bonded_atoms_when_clean_eV": -1.77, "largest_move_of_a_slab_atom_Å": 0.21, "wavenumbers_cm-1": "1697i 97 155 218 263 301 317 368 403 444 462 492 632 731 802 859 880 913 932 1037 1132 1201 1268 1339 1357 1434 3003 3006 3025 3091", "structure_Å": "C1 0.00 0.00 1.44; H2 0.67 -1.19 1.84; C3 -0.98 0.80 2.12; H4 -1.73 0.32 2.77; C5 -0.84 2.25 2.24; H6 -1.74 2.76 2.60; C7 0.38 2.98 2.29; H8 1.32 2.44 2.43; H9 0.36 3.99 2.70; O10 1.27 -2.26 1.49; Rh(s) -1.58 0.69 0.06; Rh(s) -0.25 -1.67 0.09; Rh(s) 1.21 0.68 0.05; Rh(s) -0.19 3.02 0.21; Rh(s) 1.15 -3.99 0.05; Rh(s) 2.56 -1.67 0.06"}}, "run_times": ["a search for a fragment's poses with the learned potential PET-MAD (73 atoms): 430 s on 16 vCPUs (AMD EPYC).", "a search for a step's saddles with the learned potential PET-MAD (74 atoms): 2,164 s on 16 vCPUs (Intel Xeon).", "rev-vdW-DF2 search for a saddle and its ends in our DFT code, with the learned potential PET-MAD choosing the steps (74 atoms): 810 s on 16 vCPUs (Intel Xeon).", "rev-vdW-DF2 relaxation of a slab in our DFT code (64 atoms): 27 s on 16 vCPUs (AMD EPYC).", "rev-vdW-DF2 single point on a slab in our DFT code, with a search for lower electronic states, 3 runs (64 to 74 atoms): 21 to 2,091 s each on 16 vCPUs (AMD EPYC, Intel Xeon).", "r²SCAN+rVV10 single point on a slab in our DFT code, with a search for lower electronic states, 2 runs (64 to 74 atoms): 103 to 228 s each on 16 vCPUs (AMD EPYC, Intel Xeon).", "optB88-vdW single point on a slab in our DFT code, with a search for lower electronic states, 2 runs (64 to 74 atoms): 43 to 95 s each on 16 vCPUs (AMD EPYC, Intel Xeon).", "RPBE single point on a slab in our DFT code, with a search for lower electronic states, 2 runs (64 to 74 atoms): 26 to 43 s each on 16 vCPUs (AMD EPYC).", "searches for saddles and their ends with a learned potential, and not DFT (74 atoms): 10 s on one shared H100.", "rev-vdW-DF2 force constants of an adsorbate by finite differences in our DFT code, 2 runs (74 atoms): 429 to 3,962 s each on 16 vCPUs (AMD EPYC, Intel Xeon)."]}